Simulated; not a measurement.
{"formula": "Lu3AlO6", "space_group": "Cmc2_1", "property": "point defect", "of": {"defect": "Cl on O's site", "site": ["O", "4a", 0, 0.4572, 0.7091]}, "method": {"name": "HSE06 supercell at one k-point, with the atoms held where r²SCAN left them after a search in PBEsol, and corrected for its size", "program": "VASP 6.6.1, with our DFT code for the band gap and the permittivities, and pydefect 0.10.1 for the correction"}, "notes": ["Only the nearest neighbours are listed, so longer bonds may be left out.", "The remaining notes are on the crystal's structure and ground state.", "The gap in r²SCAN is typically 20 to 30% too narrow, by our tests."], "caution": "Some of these results are doubtful; see the notes after them.", "values": {"host_band_gap_eV": 5.79, "stable_charges": [1, 0, -1], "transition_levels": [{"charges": "+1/0", "above_valence_band_eV": 5.15, "below_conduction_band_eV": 0.64}, {"charges": "0/-1", "above_valence_band_eV": 5.26, "below_conduction_band_eV": 0.53}]}, "structure": {"cell": {"a": 8.642, "b": 10.806, "c": 5.269}, "sites": [["Lu", "4a", 0, 0.1023, 0], ["Lu", "8b", 0.192, 0.3947, 0.0486], ["Al", "4a", 0, 0.3049, 0.5818], ["O", "4a", 0, 0.2852, 0.2499], ["O", "4a", 0, 0.4572, 0.7091], ["O", "8b", 0.1553, 0.2367, 0.7508], ["O", "8b", 0.1609, 0.0178, 0.2749]], "relaxed_in": "r²SCAN", "starting_structure": "a calculated one from the Materials Project"}, "ground_state": {"method": "r²SCAN", "program": "our DFT code", "energy_above_hull_meV_per_atom": 30, "magnetic_order": "none"}, "notes_on_the_results": {"notes": ["Charges from +1 to −1 were calculated, in a supercell of 80 atoms whose images lie 10.1 Å apart. There, at one mean-value k-point, away from Γ, VASP relaxed twelve defect structures with PBEsol, and then, with r²SCAN, the best at each charge that the defect held. A relaxation stops, often at its first step in the second functional, once it is predicted to gain under 4 meV more in the first or 8 meV in the second, and that gain is counted. One that runs out of steps may have up to 50 meV left. The size correction (after Kumagai and Oba) uses a static permittivity of 12.8 to 13.6 by axis. Of three sites it is on the one that is lowest at a charge of +1, by 0.13 and 0.43 eV in PBEsol. Its other charges were started only there, and on another site its levels may differ. Of the four sites that O has, only three were calculated.", "VASP then ran HSE06 on four of the defect's structures and on the perfect cell, with the atoms held. Those are the states that were stable in r²SCAN or might become so, and the hybrid hasn't tested any other charge. The valence-band top is the perfect cell's highest level, moved by r²SCAN's step from its k-point to the true top, and the gap of 5.8 eV is HSE06's by our DFT code.", "As the Fermi level rises through the gap, the defect's charge goes from +1 to 0, then −1. (+1/0) lies 5.15 eV above the valence-band top and 0.64 eV below the conduction-band bottom. (0/−1) lies 5.26 eV above the valence-band top and 0.53 eV below the conduction-band bottom.", "Counting from the valence-band top, the study from r²SCAN's energies, in the same gap, has (+1/0) at 5.06 eV; (0/−1) at 5.26 eV.", "At a charge of +1, it has 1 Al at 2.19 Å and 4 Lu at 2.66 to 2.74 Å, where O had 1 Al at 1.78 Å and 4 Lu at 2.46 to 2.53 Å. At a charge of 0, with one unpaired electron and 42% of the atoms' spin on one Al and two O, it has 1 Al at 2.34 Å, 4 Lu at 2.66 to 2.75 Å and 4 O at 2.75 to 2.85 Å, where O had 1 Al at 1.78 Å, 4 Lu at 2.46 to 2.53 Å and 4 O at 2.74 to 2.79 Å. At a charge of −1, it has 1 Al at 2.48 Å, 4 Lu at 2.65 to 2.75 Å and 8 O at 2.75 to 2.99 Å, where O had 1 Al at 1.78 Å, 4 Lu at 2.46 to 2.53 Å and 8 O at 2.74 to 3.05 Å, and one Al atom has moved 0.8 Å away from the defect's site.", "The charge 0 is stable by only 0.05 eV, which is within this method's error, so it may not be stable at all. HSE06 often makes so wide a gap too narrow, by a few tenths of an eV or, in the widest, by over 2 eV, so levels may lie further from one edge or both than is given, and one just inside the true gap may be missed."], "on_the_method": {"known_error": "Twenty donors' levels were 0.13 eV from measured ones on average, but the eight deeper than 0.1 eV were 0.3 off and the worst 1.2."}}, "run_times": {"this_property": ["Our DFT code, r²SCAN single point (20 atoms, 48 k-points): 12 s on 4 vCPUs (AMD EPYC).", "Our DFT code, HSE06 single point with band energies (20 atoms, 36 k-points, bands at 1 k-point): 77 s on 16 vCPUs (AMD EPYC).", "Our DFT code, r²SCAN single point with band energies (20 atoms, 90 k-points, bands at 4 k-points): 28 s on 4 vCPUs (AMD EPYC).", "Our DFT code, r²SCAN DFPT Γ-point phonons, permittivity and Born charges with their ground state (20 atoms, 48 k-points, further k-points of its own for the field's response): 64 s on 16 vCPUs (AMD EPYC).", "pydefect, finite-size charge corrections, 20 runs: 2 to 4 s each on 4 vCPUs, summing to 60 s.", "Its runs, timed or not, include those on the perfect crystal, and the semilocal search for the defect's structures."]}}